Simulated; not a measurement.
{"formula": "CuMnO2", "space_group": "C2/m", "property": "a first look at the mean thermal expansion and, from orthorhombic up, each axis's", "method": {"name": "quasi-harmonic phonons in a learned potential, starting from the crystal as relaxed in r²SCAN+U (U = 1.7 eV on Mn)", "program": "the learned potential PET-OMat", "settings": {"potential": "PET-OMat"}, "run_in": "PET-OMat", "by_quantity": ["bulk modulus: PET-OMat, Reuss's bound at 300 K, on a structure that the potential relaxed and DFT didn't", "Grüneisen parameter: PET-OMat, quasi-harmonic to first order, on a structure that the potential relaxed and DFT didn't, at 300 K", "heat capacity: PET-OMat, quasi-harmonic to first order, at constant pressure, on a structure that the potential relaxed and DFT didn't, at 300 K", "linear thermal expansion: PET-OMat, quasi-harmonic to first order, on a structure that the potential relaxed and DFT didn't, at 300 K; a mean over directions", "mean linear thermal expansion: PET-OMat, quasi-harmonic to first order, on a structure that the potential relaxed and DFT didn't; a mean over directions"], "in_general": "The potential, not DFT, relaxes the crystal, whose phonons are calculated with it pulled and pushed. Grüneisen's relation gives the expansion, at the volume of 0 K. A potential's phonons can change erratically with strain. Which axis expands most is often wrong. The potential gives the forces and stresses. Our own scripts relax the crystal and take its compliance and force constants by finite differences, phonopy interpolates those, and the scripts sum over the modes.", "caveats": ["This first-order formula was chosen here over the full quasi-harmonic one because it matched measured expansions better, and this crystal may have been among those compared."]}, "values": {"mean_linear_thermal_expansion_at_300_K_by_a_learned_potential_in_10⁻⁶/K": 9.6, "mean_linear_thermal_expansion_from_300_to_1000_K_by_a_learned_potential_in_10⁻⁶/K": 11.2, "mean_Grüneisen_parameter_at_300_K_by_a_learned_potential": 1.01, "thermal_pressure_coefficient_at_300_K_by_a_learned_potential_in_MPa/K": 2.73, "Reuss_bulk_modulus_at_300_K_by_a_learned_potential_in_GPa": "91.4 (and 100.4 at 0 K without vibrations)", "heat_capacity_at_constant_pressure_at_300_K_by_a_learned_potential_in_J/(K·mol_of_atoms)": 20.0, "thermal_expansion_along_a_at_300_K_by_a_learned_potential_in_10⁻⁶/K": null, "thermal_expansion_along_b_at_300_K_by_a_learned_potential_in_10⁻⁶/K": null, "thermal_expansion_along_c_at_300_K_by_a_learned_potential_in_10⁻⁶/K": null}, "structure": {"cell": {"a": 5.617, "b": 2.895, "c": 5.87, "beta": 103.99}, "sites": [["Cu", "2a", 0, 0, 0], ["Mn", "2d", 0, 0.5, 0.5], ["O", "4i", 0.0937, 0, 0.3197]], "relaxed_in": "r²SCAN+U (U = 1.7 eV on Mn)", "starting_structure": "a calculated one from the Materials Project"}, "notes_on_the_results": {"notes": ["Thermal expansion, quasi-harmonic to first order, in the learned potential PET-OMat, which learned PBE. The potential itself relaxed the crystal, to 12.12 Å³ per atom, and every value here is for that structure, which DFT didn't relax. The phonons are on a dense mesh, with the crystal pulled and pushed a little. This tool gives the axes only where the symmetry is clearly orthorhombic or higher. It leaves out electrons, spins, defects, melting and other changes of phase, and any anharmonicity beyond the modes' shift with strain. PET-OMat learned the oxides and fluorides of Mn with a Hubbard U. PET-OMat takes no spins as input, and learned mostly from parallel ones.", "At 300 K the mean linear coefficient is 9.6 × 10⁻⁶/K. The mean coefficient is 3.9 at 100 K, 7.7 at 200 K, 10.5 at 400 K, 11.0 at 500 K, 11.5 at 700 K, 11.8 at 1000 K and 11.9 at 1300 K, and averages 11.2 from 300 to 1000 K. The modes and the stiffness are kept as at 0 K, so a real crystal's coefficient usually rises further when hot.", "At 300 K the coefficient is the mean Grüneisen parameter, 1.01, times the heat capacity, 2.70 J/(K cm³), over three times the bulk modulus, 94.8 GPa by Reuss's bound, all at the volume that zero-point motion gives at 0 K. The first two multiply to the thermal pressure coefficient, by which the pressure rises at fixed volume: 2.73 MPa/K.", "The lowest third of the modes, at 121 cm⁻¹ on average and with 59% of their kinetic energy on Cu, have a Grüneisen parameter of 0.82, and add 3.1 × 10⁻⁶/K to the mean coefficient. For the middle third (303 cm⁻¹, 58% on O) those are 1.29 and 4.3, and for the highest (549 cm⁻¹, 82% on O) 0.94 and 2.2.", "Zero-point motion changes the static crystal's volume by +0.84%, and warming to 300 K by a further +0.49%. That takes the bulk modulus from the static crystal's 100.4 GPa to 91.4. The heat capacity at 300 K is 19.8 J/(K·mol of atoms) at constant volume, and 20.0 at constant pressure."]}, "run_times": {"this_calculation": ["The learned potential PET-OMat, relaxation (4 atoms): 10 s on 4 vCPUs (Intel Xeon).", "The learned potential PET-OMat, relaxation, and quasi-harmonic phonons in supercells (4-atom unit cell): 23 s on 4 vCPUs (Intel Xeon).", "Together these used 2.2 vCPU-minutes."]}}